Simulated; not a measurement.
{"formula": "C12H16FNO5", "space_group": "P2_1", "property": "electric field gradients and quadrupole couplings", "method": {"name": "r²SCAN+rVV10", "program": "dft", "known_error": "In our tests on 74 crystals, 83 quadrupole couplings of various elements lay typically 10% from the measured ones, and within 25% four times in five, though small ones can be far off."}, "notes": ["The gradients are for atoms at rest. Vzz is the tensor's principal value of largest size. A coupling is the size of eQVzz/h, for the isotope's tabulated quadrupole moment Q (Stone, IAEA, INDC(NDS)-0833, 2021). A site's number counts its element's sites in the structure's order.", "Our tests had no ²H, and no ¹⁴N in a molecule. Where water or a CH₃, NH₃ or NH₄ group turns, a measured coupling is an average, and can be far smaller.", "The remaining notes are on the crystal's structure and ground state.", "In a crystal of molecules, the gap in r²SCAN+rVV10 was typically 35 to 45% narrower than by G₀W₀ in our tests."], "caution": "Some of these results are doubtful; see the notes after them.", "values": {"sites": {"C1": {"Vzz_1e21_V_per_m2": -2.78, "asymmetry": 0.74}, "C2": {"Vzz_1e21_V_per_m2": 3.55, "asymmetry": 0.38}, "C3": {"Vzz_1e21_V_per_m2": 1.48, "asymmetry": 0.35}, "C4": {"Vzz_1e21_V_per_m2": 1.22, "asymmetry": 0.17}, "C5": {"Vzz_1e21_V_per_m2": 3.82, "asymmetry": 0.17}, "C6": {"Vzz_1e21_V_per_m2": 3.23, "asymmetry": 0.02}, "C7": {"Vzz_1e21_V_per_m2": 3.61, "asymmetry": 0.74}, "C8": {"Vzz_1e21_V_per_m2": -4.59, "asymmetry": 0.83}, "C9": {"Vzz_1e21_V_per_m2": 1.55, "asymmetry": 0.31}, "C10": {"Vzz_1e21_V_per_m2": 3.93, "asymmetry": 0.12}, "C11": {"Vzz_1e21_V_per_m2": 3.42, "asymmetry": 0.29}, "C12": {"Vzz_1e21_V_per_m2": 3.69, "asymmetry": 0.07}, "H1": {"Vzz_1e21_V_per_m2": 2.93, "asymmetry": 0.09, "isotope": "2H", "quadrupole_coupling_size_MHz": 0.203, "highest_NQR_line_MHz": 0.157}, "H2": {"Vzz_1e21_V_per_m2": 2.63, "asymmetry": 0.09, "isotope": "2H", "quadrupole_coupling_size_MHz": 0.182, "highest_NQR_line_MHz": 0.14}, "H3": {"Vzz_1e21_V_per_m2": 2.7, "asymmetry": 0.09, "isotope": "2H", "quadrupole_coupling_size_MHz": 0.187, "highest_NQR_line_MHz": 0.144}, "H4": {"Vzz_1e21_V_per_m2": 3.32, "asymmetry": 0.19, "isotope": "2H", "quadrupole_coupling_size_MHz": 0.23, "highest_NQR_line_MHz": 0.183}, "H5": {"Vzz_1e21_V_per_m2": 2.88, "asymmetry": 0.09, "isotope": "2H", "quadrupole_coupling_size_MHz": 0.199, "highest_NQR_line_MHz": 0.154}, "H6": {"Vzz_1e21_V_per_m2": 3.36, "asymmetry": 0.16, "isotope": "2H", "quadrupole_coupling_size_MHz": 0.232, "highest_NQR_line_MHz": 0.183}, "H7": {"Vzz_1e21_V_per_m2": 2.87, "asymmetry": 0.06, "isotope": "2H", "quadrupole_coupling_size_MHz": 0.198, "highest_NQR_line_MHz": 0.152}, "H8": {"Vzz_1e21_V_per_m2": 3.43, "asymmetry": 0.15, "isotope": "2H", "quadrupole_coupling_size_MHz": 0.237, "highest_NQR_line_MHz": 0.187}, "H9": {"Vzz_1e21_V_per_m2": 2.5, "asymmetry": 0.05, "isotope": "2H", "quadrupole_coupling_size_MHz": 0.173, "highest_NQR_line_MHz": 0.132}, "H10": {"Vzz_1e21_V_per_m2": 2.55, "asymmetry": 0.03, "isotope": "2H", "quadrupole_coupling_size_MHz": 0.176, "highest_NQR_line_MHz": 0.134}, "H11": {"Vzz_1e21_V_per_m2": 2.57, "asymmetry": 0.05, "isotope": "2H", "quadrupole_coupling_size_MHz": 0.177, "highest_NQR_line_MHz": 0.135}, "H12": {"Vzz_1e21_V_per_m2": 2.57, "asymmetry": 0.07, "isotope": "2H", "quadrupole_coupling_size_MHz": 0.177, "highest_NQR_line_MHz": 0.136}, "H13": {"Vzz_1e21_V_per_m2": 2.93, "asymmetry": 0.08, "isotope": "2H", "quadrupole_coupling_size_MHz": 0.202, "highest_NQR_line_MHz": 0.156}, "H14": {"Vzz_1e21_V_per_m2": 3.83, "asymmetry": 0.14, "isotope": "2H", "quadrupole_coupling_size_MHz": 0.264, "highest_NQR_line_MHz": 0.208}, "H15": {"Vzz_1e21_V_per_m2": 2.88, "asymmetry": 0.19, "isotope": "2H", "quadrupole_coupling_size_MHz": 0.199, "highest_NQR_line_MHz": 0.159}, "H16": {"Vzz_1e21_V_per_m2": 2.62, "asymmetry": 0.06, "isotope": "2H", "quadrupole_coupling_size_MHz": 0.181, "highest_NQR_line_MHz": 0.139}, "O1": {"Vzz_1e21_V_per_m2": -18.5, "asymmetry": 0.81, "isotope": "17O", "quadrupole_coupling_size_MHz": 11.4, "highest_NQR_line_MHz": 3.12}, "O2": {"Vzz_1e21_V_per_m2": 16.0, "asymmetry": 1.0, "isotope": "17O", "quadrupole_coupling_size_MHz": 9.89, "highest_NQR_line_MHz": 2.62}, "O3": {"Vzz_1e21_V_per_m2": -16.4, "asymmetry": 1.0, "isotope": "17O", "quadrupole_coupling_size_MHz": 10.1, "highest_NQR_line_MHz": 2.68}, "O4": {"Vzz_1e21_V_per_m2": -16.5, "asymmetry": 0.91, "isotope": "17O", "quadrupole_coupling_size_MHz": 10.2, "highest_NQR_line_MHz": 2.75}, "O5": {"Vzz_1e21_V_per_m2": -15.3, "asymmetry": 0.98, "isotope": "17O", "quadrupole_coupling_size_MHz": 9.44, "highest_NQR_line_MHz": 2.51}, "N": {"Vzz_1e21_V_per_m2": -9.73, "asymmetry": 0.32, "Vzz_axis": "at 79° to the line to its nearest atom, an H", "isotope": "14N", "quadrupole_coupling_size_MHz": 4.81, "highest_NQR_line_MHz": 3.99}, "F": {"Vzz_1e21_V_per_m2": 27.2, "asymmetry": 0.17}}}, "structure": {"cell": {"a": 6.386, "b": 6.598, "c": 14.284, "beta": 103.2}, "sites": [["C", "2a", 0.0099, 0, 0.1698], ["C", "2a", 0.0194, 0.0768, 0.5809], ["C", "2a", 0.0478, 0.1764, 0.1215], ["C", "2a", 0.1212, 0.8219, 0.1572], ["C", "2a", 0.195, 0.9592, 0.6477], ["C", "2a", 0.193, 0.1734, 0.0622], ["C", "2a", 0.2464, 0.6576, 0.7464], ["C", "2a", 0.2647, 0.8272, 0.0986], ["C", "2a", 0.3057, -0.0014, 0.0499], ["C", "2a", 0.3709, 0.8969, 0.5965], ["C", "2a", 0.4225, 0.5838, 0.6982], ["C", "2a", 0.4658, 0.2604, 0.3396], ["H", "2a", 0.034, 0.8164, 0.8695], ["H", "2a", 0.0796, 0.4733, 0.4706], ["H", "2a", 0.0927, 0.1848, 0.54], ["H", "2a", 0.096, 0.3832, 0.7186], ["H", "2a", 0.096, 0.6835, 0.1939], ["H", "2a", 0.1714, 0.2162, 0.3628], ["H", "2a", 0.2194, 0.3115, 0.0255], ["H", "2a", 0.255, 0.6341, 0.3848], ["H", "2a", 0.2682, 0.0543, 0.7102], ["H", "2a", 0.3178, 0.7482, 0.8103], ["H", "2a", 0.2974, 0.8167, 0.5299], ["H", "2a", 0.3764, 0.3496, 0.2784], ["H", "2a", 0.4215, -0.0045, 0.0052], ["H", "2a", 0.4149, 0.3377, 0.6185], ["H", "2a", 0.4201, 0.1084, 0.5048], ["H", "2a", 0.4581, 1.0013, 0.2486], ["O", "2a", 0.0974, 0.7858, 0.6798], ["O", "2a", 0.1073, 0.684, 0.3661], ["O", "2a", 0.3247, 0.455, 0.6211], ["O", "2a", 0.3208, 0.1811, 0.3926], ["O", "2a", 0.4767, 0.075, 0.5736], ["N", "2a", 0.1345, 0.4891, 0.7714], ["F", "2a", 0.3731, 0.6542, 0.0894]], "relaxed_in": "r²SCAN+rVV10", "starting_structure": "a measured one from the Crystallography Open Database"}, "ground_state": {"method": "r²SCAN+rVV10", "program": "dft", "energy_above_hull_meV_per_atom": 234, "magnetic_order": "none"}, "notes_on_the_results": {"notes": ["By Löwdin's projections, N's p orbital along the axis of Vzz holds 1.69 electrons, and the two across it 1.21 each on average. These counts move charge from anions to cations, so they compare only between sites with like neighbours, and to about 0.03 electron. In our tests such counts followed large changes of a gradient, but not always those of about 10%.", "Where the asymmetry is near 1, Vzz's sign and axis say little."]}, "run_times": {"this_property": ["r²SCAN+rVV10 single point with electric field gradients (70 atoms, 72 k-points): 48 s on 16 vCPUs (Intel Xeon).", "r²SCAN+rVV10 single point (70 atoms, 72 k-points): 65 s on 16 vCPUs (Intel Xeon).", "Together these used 30 vCPU-minutes."]}}